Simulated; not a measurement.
{"formula": "Fe3Al2Si3O12", "space_group": "Ia-3d", "property": "relaxed structure and ground state", "method": {"name": "revPBE", "program": "dft", "in_general": "The crystal is relaxed with density functional theory in a plane-wave PAW code, using revPBE, a GGA functional, with spin. DFT starts from a learned potential's guess (PET-MAD or PET-OMat) where that lies near the starting structure, and from the starting structure too where the guess goes far. A few collinear magnetic orders are tried wherever a moment survives, and the relaxation keeps the starting symmetry unless such an order lowers it. All this is at 0 K, for perfectly ordered crystals, without zero-point energy, spin–orbit coupling, a Hubbard U or long-range dispersion forces."}, "caution": "Some of these results are doubtful; see the notes after them.", "structure": {"cell": {"a": 11.724}, "sites": [["Fe", "24c", 0.125, 0, 0.25], ["Al", "16a", 0, 0, 0], ["Si", "24d", 0.375, 0, 0.25], ["O", "96h", 0.0337, 0.0474, 0.6529]], "relaxed_in": "revPBE", "starting_structure": "a measured one from the Crystallography Open Database", "before_relaxation": {"space_group": "Ia-3d", "cell": {"a": 11.525}, "sites": [["Fe", "24c", 0.125, 0, 0.25], ["Al", "16a", 0, 0, 0], ["Si", "24d", 0.375, 0, 0.25], ["O", "96h", 0.034, 0.049, 0.6528]]}}, "values": {"volume_Å3_per_atom": 10.07, "density_g_per_cm3": 4.1, "formation_energy_eV_per_atom": -2.056, "band_gap_eV": 0.21, "least_direct_gap_eV": 0.21, "magnetic_order": "ferrimagnetic", "net_spin_moment_μB_per_formula_unit": 4.0, "largest_atomic_spin_moment_μB": 3.48}, "measured": ["Measured at 293 K: a = 11.525 Å (Physics and Chemistry of Minerals 19, 121, 1992; COD 9006109). That crystal was made under high pressure. The relaxed volume is 5.3% larger. In the measured cell, the relaxed fractional coordinates put every atom within 0.02 Å of its measured place."], "notes_on_the_results": {"notes": ["Relaxed Fe₃Al₂Si₃O₁₂: space group Ia-3d, 80 atoms in the primitive cell, 10.07 Å³ per atom, 4.10 g/cm³", "Neighbours: Fe has 8 O (4 at 2.25 and 4 at 2.43 Å). Al has 6 O at 1.92 Å [AlO₆ octahedron]. Si has 4 O at 1.66 Å [SiO₄ tetrahedron, angles 100 to 115°]. O has 1 Si at 1.66 Å, 1 Al at 1.92 Å (Si–O–Al 133°) and 2 Fe at 2.25 and 2.43 Å. The shortest Fe–Si distance is 2.93 Å, Fe–Al 3.28 Å, Al–Si 3.28 Å, Fe–Fe 3.59 Å and Si–Si 3.59 Å.", "Formation energy: −2.056 eV per atom, from ferromagnetic bcc Fe (space group Im-3m), fcc Al (space group Fm-3m), Si (space group Fd-3m) and O₂ molecules.", "Magnetism: ferrimagnetic, with a net moment of 4.00 μB per formula unit (μ₀M = 0.231 T). Spins are opposed in half of the Fe–Fe pairs at 3.59 Å. The moments within atomic spheres, whose radii are about 0.4 of each atom's shortest bond and so grow with it, are Fe 3.48, 3.43 and −3.43; O 0.06, 0.00 and −0.06 μB.", "This is the lowest state found from 22 collinear starts. On the structure to which parallel spins first relaxed, rougher runs with fewer k-points give the states these energies in meV per Fe, by the share of Fe–Fe pairs that are opposed: 2/3 at 3.59 Å, 1/3 at 5.48 Å and 2/3 at 6.56 Å, −11.2; half at 3.59 Å, half at 5.48 Å and all at 6.56 Å, −10.4; 2/3 at 3.59 Å, 1/3 at 5.48 Å and half at 6.56 Å, −10.4; 2/3 at 3.59 Å, 5/12 at 5.48 Å and half at 6.56 Å, −10.1; this order (half at 3.59 Å, half at 5.48 Å and 2/3 at 6.56 Å), −9.4; parallel, 0. With each relaxed and with the full k-points, this state lies 5.2 meV per Fe below parallel spins. The order that is lowest in the list has no final run to set against this one, so the pattern of the opposed spins is in doubt. The list leaves out further states, from −9.8 up.", "Parallel spins gain 12.7 meV per Fe by a distortion that changes the crystal's symmetry, to which an opposed order led, and the comparison allows for that.", "This order strains the crystal by up to 0.2% and shifts atoms by up to 0.10 Å, which is averaged out in the structure above.", "Band gap (revPBE): 0.21 eV, direct, at N. Both edges belong to the minority spin. The valence bands are as high at H, to within 0.01 eV."], "on_the_method": {"caveats": ["The order that is lowest in the list has no final run to set against this one, so the pattern of the opposed spins is in doubt.", "Its ground state is ferrimagnetic by opposed spins, unequal in size or number, on sites that are all alike in the starting structure."]}}, "run_times": {"this_calculation": ["The learned potential PET-OMat, first guess at the structure, which DFT may not use (80 atoms): 12 s on 4 vCPUs (Intel Xeon).", "revPBE single point, 30 runs (spin-polarised): from 12 s to 4.6 min (both of those: 80 atoms, 3×3×3 k-mesh, light settings) on 16 vCPUs, summing to 41 min.", "revPBE single point (80 atoms, 3×3×3 k-mesh, light settings): 70 s on 4 vCPUs (Intel Xeon).", "revPBE relaxation, 4 runs (80 atoms, spin-polarised): from 53 s (4×4×4 k-mesh, 6 steps) to 4.9 min (3×3×3 k-mesh, 9 steps) on 16 vCPUs, summing to 10 min.", "revPBE single point with band energies, 2 runs (80 atoms, 4×4×4 k-mesh, spin-polarised): 2.9 min (bands at 38 k-points) and 3.5 min (bands at 51 k-points) on 16 vCPUs.", "Together these used 16 vCPU-hours."]}}